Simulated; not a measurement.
{"formula": "GaV4S8", "space_group": "F-43m", "property": "relaxed structure and ground state", "method": {"name": "rev-vdW-DF2", "program": "VASP 6.6.1", "in_general": "The crystal is relaxed with density functional theory in VASP, a plane-wave PAW code, using rev-vdW-DF2, a nonlocal van der Waals functional, with spin. DFT starts from a learned potential's guess (PET-MAD or PET-OMat) where that lies near the starting structure, and from the starting structure too where the guess goes far. A few collinear magnetic orders are tried wherever a moment survives, and the relaxation keeps the starting symmetry unless such an order lowers it. All this is at 0 K, for perfectly ordered crystals, without zero-point energy, spin–orbit coupling or a Hubbard U. VASP gives the energies, forces and stresses, and our own optimiser moves the atoms and the cell, with the stress corrected for the finite cutoff.", "caveats": ["This functional's exchange is a GGA's, which makes a magnetic insulator's gap far too narrow, or closes it. In our test rev-vdW-DF2 gave NiCl₂ 1.0 eV, where HSE06 gave 4.2.", "The ground state's runs didn't search the filling of the open d or f shell, so a state of lower energy, perhaps with a gap, may have been missed."]}, "notes": ["This functional's exchange is a GGA's, which makes a magnetic insulator's gap far too narrow, or closes it. In our test rev-vdW-DF2 gave NiCl₂ 1.0 eV, where HSE06 gave 4.2."], "caution": "Some of these results are doubtful; see the notes after them.", "structure": {"cell": {"a": 9.6}, "sites": [["Ga", "4a", 0, 0, 0], ["V", "16e", 0.3961, 0.3961, 0.3961], ["S", "16e", 0.1372, 0.1372, 0.1372], ["S", "16e", 0.6301, 0.6301, 0.6301]], "relaxed_in": "rev-vdW-DF2", "starting_structure": "a measured one from the Crystallography Open Database", "before_relaxation": {"space_group": "F-43m", "cell": {"a": 9.661}, "sites": [["Ga", "4a", 0, 0, 0], ["V", "16e", 0.394, 0.394, 0.394], ["S", "16e", 0.1358, 0.1358, 0.1358], ["S", "16e", 0.6293, 0.6293, 0.6293]]}}, "values": {"volume_Å3_per_atom": 17.01, "density_g_per_cm3": 3.98, "formation_energy_eV_per_atom": -1.014, "band_gap_eV": 0.0, "magnetic_order": "ferromagnetic", "net_spin_moment_μB_per_formula_unit": 0.82, "largest_atomic_spin_moment_μB": 0.18}, "measured": ["Measured at an unlisted temperature: a = 9.661 Å (Pocha et al., Chemistry of Materials 12, 2882, 2000; COD 4002263). The relaxed volume is 1.9% smaller. In the measured cell, the relaxed fractional coordinates put every atom within 0.04 Å of its measured place."], "notes_on_the_results": {"notes": ["Relaxed GaV₄S₈: space group F-43m, 13 atoms in the primitive cell, 17.01 Å³ per atom, 3.98 g/cm³", "Neighbours: Ga has 4 S at 2.28 Å [GaS₄ tetrahedron]. V has 6 S (3 at 2.27 and 3 at 2.53 Å) and 3 V at 2.82 Å [VS₆ octahedron, uneven bonds, angles 75 to 102°]. S1 has 1 Ga at 2.28 Å and 3 V at 2.53 Å. S2 has 3 V at 2.27 Å.", "Formation energy: −1.014 eV per atom, from α-Ga (space group Cmce), bcc V (space group Im-3m) and orthorhombic S₈ (space group Fddd).", "Magnetism: undecided, since the lowest states are too close to rank with confidence. One has opposed spins and no net moment, and the results here are for another, which is ferromagnetic, with a net moment of 0.82 μB per formula unit (μ₀M = 0.043 T). The moments within atomic spheres, whose radii are about 0.4 of each atom's shortest bond and so grow with it, are V 0.18 μB. DFT often gives a metal weak moments that the real one lacks, so these may not be real.", "This is the lowest state found from 14 collinear starts. On the structure relaxed from parallel spins, rougher runs with fewer k-points give the states these energies in meV per V, by the share of V–V pairs that are opposed: parallel (0.2 μB on only 3/4 of the V), 0.0; parallel, 0; 2/3 at 2.82 Å and none at 3.97 Å, +0.4; no moments, +2.0. The list leaves out further states, from +33 up.", "Band gap (rev-vdW-DF2): none, so it is a metal. The density of states at the Fermi level, averaged over about 0.1 eV, is 0.65 per eV per atom. Its spin polarisation is 59%, in favour of the majority spin. It isn't a half-metal: the minority spin has a gap of 0.17 eV, but the Fermi level lies 0.06 eV above it."]}, "run_times": {"this_calculation": ["VASP, rev-vdW-DF2 single point, 19 runs (13 atoms): from 41 s (5×5×5 k-mesh, light settings) to 4.1 min (6×6×6 k-mesh, spin-polarised) on 16 vCPUs, summing to 40 min.", "VASP, rev-vdW-DF2 single point, 4 runs (26 atoms, spin-polarised): from 3.2 min to 11 min (both of those: 64 k-points, light settings) on 32 vCPUs, summing to 25 min.", "The learned potential PET-OMat, finite-difference Hessian to precondition DFT's relaxation, 6 runs: from 12 s (26 atoms) to 15 s (13 atoms) on 4 vCPUs (AMD EPYC), summing to 80 s.", "VASP, rev-vdW-DF2 relaxation, 4 runs (13 atoms, 5×5×5 k-mesh, spin-polarised, 4 steps): 5.0 to 7.6 min each on 16 vCPUs (AMD EPYC), summing to 24 min.", "VASP, rev-vdW-DF2 relaxation, 2 runs (26 atoms, 64 k-points, spin-polarised, 3 steps): 11 to 12 min each on 32 vCPUs.", "VASP, rev-vdW-DF2 single point with band energies (13 atoms, 6×6×6 k-mesh, bands at 32 k-points, spin-polarised): 3.0 min on 16 vCPUs (AMD EPYC).", "Together these used 43 vCPU-hours."]}}